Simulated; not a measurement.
{"formula": "Sr3O(OH)4", "space_group": "P-3m1", "property": "refractive index and optical absorption", "method": {"name": "r²SCAN+rVV10 by independent particles, moved to HSE06's gap, without excitons, local fields, phonons or spin–orbit coupling", "program": "dft", "known_error": "In our tests on 54 crystals with direct gaps over 1.2 eV, it missed the refractive index measured below the gap by 3% on average, while Abbe numbers were about a quarter too high, and absorption near the edge was often only half the measured."}, "notes": ["Local fields would lower the index and the absorption most for light polarised perpendicular to its layers. In our tests on four layered semiconductors, that index less the one within the layers was 0.2 to 0.6 too high, so a large birefringence may be half the real one, and a small one many times too small or of the wrong sign.", "The remaining notes are on the crystal's structure and ground state.", "The gap in r²SCAN+rVV10 is typically 20 to 30% too narrow, by our tests."], "values": {"refractive_index_at_long_wavelengths": 1.62, "electronic_permittivity": 2.63, "refractive_index_at_589_nm": 1.64, "refractive_index_at_589_nm_by_polarisation": {"across c": 1.65, "along c": 1.63}, "birefringence_at_long_wavelengths": 0.017, "birefringence_at_589_nm": 0.022, "abbe_number": 47, "onset_of_direct_absorption_at_1_per_μm_eV": 5.05, "onset_above_band_gap_eV": 0.04, "onset_of_direct_absorption_at_10_per_μm_eV": 6.23, "direct_absorption_at_589_nm_per_μm": 0, "efficiency_of_an_ideal_solar_cell_0.5_μm_thick_by_direct_absorption_percent": 0.0}, "structure": {"cell": {"a": 3.771, "c": 13.155}, "sites": [["Sr", "1a", 0, 0, 0], ["Sr", "2d", "1/3", "2/3", 0.3889], ["O", "1b", 0, 0, 0.5], ["O", "2d", "1/3", "2/3", 0.0927], ["O", "2d", "1/3", "2/3", 0.7048], ["H", "2d", "1/3", "2/3", 0.1657], ["H", "2d", "1/3", "2/3", 0.7781]], "relaxed_in": "r²SCAN+rVV10", "starting_structure": "a calculated one, made by putting other elements into a structure from the Materials Project or the Crystallography Open Database and relaxing it with the learned potential PET-OMat"}, "ground_state": {"method": "r²SCAN+rVV10", "program": "dft", "energy_above_hull_meV_per_atom": 40, "magnetic_order": "none"}, "notes_on_the_results": {"notes": ["Every transition is moved up by 1.10 eV, which makes the least direct gap 5.01 eV, as in HSE06. That is also its band gap.", "The transition across r²SCAN+rVV10's least direct gap, at Γ, is allowed: its Kane energy 2|p|²/m is 1.60 eV, as a mean over polarisations (2.4 across c and 0.00 along c). That is summed over the 2 transitions within about 0.03 eV of the lowest.", "Some polarisation reaches 1 per μm at 5.03 eV, and at 5.54 eV all of them do, a spread of 0.50 eV. By axis, it is first reached at 5.03 eV across c and 5.54 eV along c.", "Up to 12 eV, the mean ε₂, smoothed by 0.1 eV, has peaks of 1.4 at 6.6 eV, 2.2 at 9.6 eV and 1.8 at 10.9 eV.", "The onsets share the error of HSE06's gap. In our tests on crystals other than halides to which it gave 4 to 6 eV, HSE06 missed 14 measured band gaps by 0.4 eV on average, nearly always too narrow, and 28 edges of absorption by as much, either way."]}, "run_times": {"this_property": ["HSE06 single point with band energies (12 atoms, 36 k-points, bands at 5 k-points): 13 s on 16 vCPUs (Intel Xeon).", "r²SCAN+rVV10 single point with independent-particle optics (12 atoms, 144 k-points, 83 bands, k·p interpolation between the k-points): 23 s on 4 vCPUs (Intel Xeon).", "r²SCAN+rVV10 single point with independent-particle optics (12 atoms, 144 k-points, 1 k-point for the optics, 36 empty bands): 17 s on 4 vCPUs (Intel Xeon).", "Together these used 6.1 vCPU-minutes."]}}